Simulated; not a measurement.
{"formula": "C14H8Cu2N14", "space_group": "P2_1/c", "property": "magnetic ground state among collinear orders", "method": {"name": "r²SCAN+rVV10", "program": "dft", "known_error": "On insulators without a U in our tests, it told rightly whether a magnet has a net moment or is an antiferromagnet in 124 of 135, missed measured ordered moments by 0.4 μB on average, and gave an order to 9 of 22 that really have none. Its competing phases and elements may have used any of our builds. Put on one zero, their energies agreed within 0.13 meV per atom in nine of ten, but about one magnetic run in fifty ended in another state."}, "notes": ["The moments are spins alone, and a site's is that within a sphere whose radius is about 0.4 of its atom's shortest bond.", "A label such as N1 counts that element's sites, in the structure's order.", "Without a U, the gap in r²SCAN+rVV10 of a compound with moments on an open d shell can be several times too narrow."], "caution": "Some of these results are doubtful; see the notes after them.", "structure": {"cell": {"a": 6.787, "b": 9.609, "c": 16.229, "beta": 117.5}, "sites": [["Cu", "4e", 0.161, 0.1572, 0.353], ["C", "4e", 0.074, 0.63, 0.0344], ["C", "4e", 0.1365, 0.5631, 0.9739], ["C", "4e", 0.1475, 0.7252, 0.5666], ["C", "4e", 0.2804, 0.6099, 0.3248], ["C", "4e", 0.3072, 0.1896, 0.7236], ["C", "4e", 0.478, 0.5795, 0.8346], ["C", "4e", 0.4641, 0.1683, 0.0281], ["N", "4e", 0.0627, 0.063, 0.4402], ["N", "4e", 0.1404, 0.6249, 0.2489], ["N", "4e", 0.2352, 0.2273, 0.7726], ["N", "4e", 0.3398, 0.5167, 0.8422], ["N", "4e", 0.359, 0.154, 0.66], ["N", "4e", 0.3683, 0.2384, 0.9631], ["N", "4e", 0.4378, 0.5803, 0.4057], ["H", "4e", -0.0274, 0.152, 0.9828], ["H", "4e", 0.156, 0.7062, 0.6344], ["H", "4e", 0.2477, 0.6122, 0.9519], ["H", "4e", 0.3094, 0.7048, 0.5705]], "relaxed_in": "r²SCAN+rVV10", "starting_structure": "a measured one from the Crystallography Open Database"}, "values": {"magnetic_order": "antiferromagnetic", "kind_of_order_is_decided_in_this_method": true, "net_moment_μB_per_formula_unit": 0.0, "site_moments_μB": {"Cu": [0.7, -0.7], "N1": [0.07, -0.07], "N3": [0.03, -0.03], "N6": [0.03, -0.03]}, "list_of_orders": [{"order": "spins opposed in none of the Cu–Cu pairs at 5.68 Å, none at 5.73 Å, all at 6.79 Å and all at 6.80 Å", "energy_meV_per_magnetic_atom": -2.4}, {"order": "the ground state's order (spins opposed in all of the Cu–Cu pairs at 5.68 Å, all at 5.73 Å, none at 6.79 Å and all at 6.80 Å)", "energy_meV_per_magnetic_atom": -2.4}, {"order": "spins opposed in half of the Cu–Cu pairs at 5.68 Å, none at 5.73 Å, all at 6.79 Å and all at 6.80 Å", "energy_meV_per_magnetic_atom": -2.3}, {"order": "spins opposed in half of the Cu–Cu pairs at 5.68 Å, all at 5.73 Å, none at 6.79 Å and all at 6.80 Å", "energy_meV_per_magnetic_atom": -2.3}, {"order": "parallel spins", "energy_meV_per_magnetic_atom": 0}]}, "ground_state": {"method": "r²SCAN+rVV10", "program": "dft", "energy_above_hull_meV_per_atom": 336}, "notes_on_the_results": {"notes": ["By their coarse meshes of k-points, the list's energies can be several meV off.", "The crystal's relaxation moved far from the starting structure.", "Its cell's a ends 8% shorter than in the measured structure from which it began, which is beyond the usual error.", "Spins are opposed in all of the Cu–Cu pairs at 5.68 Å and in all at 5.73 Å. The spins form alternating (001) layers, 3.0 to 4.2 Å apart.", "This is the lowest state found from 19 collinear starts. The list's distances and energies, per Cu, are from rougher runs with fewer k-points, on the structure relaxed from parallel spins. With the full k-points, and relaxed only where that promised a gain, this state lies 2.4 meV per Cu below parallel spins. Relaxing this order promised next to no gain, so its structure is the one to which the parallel start relaxed. The list leaves out further states, from −2.2 up."]}}